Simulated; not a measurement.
{"formula": "TiV2Se4", "space_group": "C2/m", "property": "Bader charges", "method": {"name": "r²SCAN, with Bader's analysis of the density", "program": "our DFT code", "known_error": "In our tests on over 100 crystals, our DFT code's and VASP's mean charges of an element differed by 0.01 e in the median, and by about 0.3 e at most, in perchlorates, where our DFT code's match a calculation with all the electrons."}, "notes": ["Sites are numbered by element in the order of the structure's list, and are given only where an element's atoms differ by 0.05 e or more.", "A Bader charge is not an oxidation state: in a salt it's usually smaller, and in an alloy it also counts how the atoms share the space.", "Our own script averages the atoms' charges, and gives any maximum of the density on a bond between two like atoms of a non-metal or metalloid to those atoms.", "The remaining notes are on the crystal's structure and ground state.", "r²SCAN can choose the wrong magnetic order, or give one to a crystal that really has none."], "caution": "The crystal's structure or ground state is in some doubt; see the notes after the results.", "structure": {"cell": {"a": 13.368, "b": 3.697, "c": 6.417, "beta": 118.92}, "sites": [["Ti", "2a", 0, 0, 0], ["V", "4i", 0.2549, 0, 0.2817], ["Se", "4i", 0.117, 0, 0.4508], ["Se", "4i", 0.3694, 0, 0.0324]], "relaxed_in": "r²SCAN", "starting_structure": "a calculated one from the Alexandria database"}, "values": {"mean_charges_e": {"Ti": 1.63, "V": 1.27, "Se": -1.04}, "charges_of_unlike_sites_e": {"Se1": -1.01, "Se2": -1.07}, "mean_basin_volumes_Å3": {"Ti": 10.1, "V": 11.2, "Se": 26.6}}, "ground_state": {"method": "r²SCAN", "program": "our DFT code", "energy_above_hull_meV_per_atom": 28, "magnetic_order": "antiferromagnetic"}, "notes_on_the_results": {"notes": ["The remaining notes are on the crystal's structure and ground state.", "Against the structure on which the magnetic orders were first compared, the lowest one's relaxation strains the crystal by up to 3.5% and shifts atoms by up to 0.12 Å.", "Calculated moments can open a gap as narrow as this crystal's in one that is really a metal, as r²SCAN's do in TaSe₂, though a real gap may also be wider."]}, "run_times": {"this_property": ["Our DFT code, r²SCAN single point with Bader charges (7 atoms, 768 k-points, spin-polarised): 61 s on 16 vCPUs (AMD EPYC)."]}}